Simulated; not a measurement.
{"formula": "Ca3Cu7Ga2", "space_group": "R-3m", "property": "Bader charges", "method": {"name": "r²SCAN, with Bader's analysis of the density", "program": "our DFT code", "known_error": "In our tests on over 100 crystals, our DFT code's and VASP's mean charges of an element differed by 0.01 e in the median, and by about 0.3 e at most, in perchlorates, where our DFT code's match a calculation with all the electrons."}, "notes": ["Sites are numbered by element in the order of the structure's list, and are given only where an element's atoms differ by 0.05 e or more.", "A Bader charge is not an oxidation state: in a salt it's usually smaller, and in an alloy it also counts how the atoms share the space.", "Our own script averages the atoms' charges, and gives any maximum of the density on a bond between two like atoms of a non-metal or metalloid to those atoms.", "Electrons between the atoms, as in an electride, count as an atom's unless the density has a maximum there."], "structure": {"cell": {"a": 5.259, "c": 24.736}, "sites": [["Ca", "3a", 0, 0, 0], ["Ca", "6c", 0, 0, 0.1426], ["Cu", "3b", 0, 0, 0.5], ["Cu", "18h", 0.1636, 0.8364, 0.415], ["Ga", "6c", 0, 0, 0.331]], "relaxed_in": "r²SCAN", "starting_structure": "a calculated one from the Alexandria database"}, "values": {"mean_charges_e": {"Ca": 1.33, "Cu": -0.53, "Ga": -0.14}, "charges_of_unlike_sites_e": {"Cu1": -0.6, "Cu2": -0.52}, "mean_basin_volumes_Å3": {"Ca": 13.6, "Cu": 17.6, "Ga": 16.7}}, "ground_state": {"method": "r²SCAN", "program": "our DFT code", "energy_above_hull_meV_per_atom": 65, "magnetic_order": "none"}, "run_times": {"this_property": ["Our DFT code, r²SCAN single point with Bader charges (12 atoms, 500 k-points): 71 s on 4 vCPUs (Intel Xeon)."]}}